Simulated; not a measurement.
{"formula": "WFeRhPt", "space_group": "I-4m2", "property": "magnetic moments under pressure", "method": {"name": "r²SCAN, from cells of slightly less and more volume with the shape and atoms relaxed, at 0 K", "program": "dft", "known_error": "In our tests of r²SCAN on three strongly magnetic metals, the net moment's fall with pressure was within 12% of the measured one in two of them, but three times too small in YFe₂, and in 29 crystals whose d ln m/d ln V was 1 or more, another meta-GGA found no magnetic order in half, and typically differed by a factor of two in the rest."}, "notes": ["The values leave out spin–orbit coupling.", "The remaining notes are on the crystal's structure and ground state.", "r²SCAN puts the magnetic metals Cr, Fe and Co too low in energy beside many of their compounds, so one that has been made can seem unstable, most of all where that element is among its competing phases.", "r²SCAN can give a metal moments that are too large, or that the real one lacks, and can choose the wrong order."], "values": {"log_moment_slope_with_log_volume": 0.99, "hydrostatic_bulk_modulus_GPa": 271}, "structure": {"cell": {"a": 3.833, "c": 7.676}, "sites": [["W", "2a", 0, 0, 0], ["Fe", "2b", 0, 0, 0.5], ["Rh", "2c", 0, 0.5, 0.25], ["Pt", "2d", 0, 0.5, 0.75]], "relaxed_in": "r²SCAN", "starting_structure": "a calculated one from the Alexandria database"}, "ground_state": {"method": "r²SCAN", "program": "dft", "energy_above_hull_meV_per_atom": 34, "magnetic_order": "ferromagnetic"}, "notes_on_the_results": {"notes": ["With 2% less and more volume (steps of 0.02 in ln V), and the shape and atoms relaxed, in the same magnetic order, the pressure changes by +5.68 and −5.16 GPa, which is a bulk modulus of 271 GPa. Each 1% of volume changes a by 0.36% and c by 0.28%.", "The integral of the spin density's size, which is 0.96 μB per atom, changes by −1.99% when squeezed and by +1.97% when stretched, so d ln m/d ln V is 0.99. The net moment changes by −0.023 and +0.021 μB per formula unit."]}, "run_times": {"this_property": ["r²SCAN relaxation in a fixed cell, 5 runs (4 atoms, 3,456 k-points, spin-polarised, 1 step): 12 to 18 s each on 16 vCPUs, summing to 75 s."]}}